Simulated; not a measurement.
{"layers_of": "dmpd", "formula": "C7H11", "series": "Only the coverage changes.", "abbreviations": {"dmpd": "2,4-dimethylpentadienyl, C7H11"}, "face": "Ru(10-15)", "about": "Part of a network of reactions for the thermal atomic layer deposition of Ru on itself. The slab was cut from the crystal at rev-vdW-DF2's lattice (a = 2.711, c = 4.276 Å), and is 7.2 Å thick, with its lowest 50% of atoms held. It has narrow (0001) terraces, between steps of both close-packed sorts. In rev-vdW-DF2's tests of this slab with Cl, CO and an adatom, a finer k-mesh than the energies' moved an energy of adsorption by up to 0.01 eV (0.6%), a wider cell (where the site was the same) by 0.01 eV (0.6%), and more held layers by 0.13 eV (7.0%), where the percentages are of those energies' mean size.", "method": "Plane-wave PAW DFT in our DFT code. rev-vdW-DF2 made the structures and vibrations, from starts that learned potentials proposed, and r²SCAN+rVV10, optB88-vdW and RPBE are single points on those structures. optB88-vdW is close kin to rev-vdW-DF2, so their agreement shows little. RPBE has no dispersion, so it binds large fragments too weakly, to the slab and to each other. A star marks what is adsorbed. Energies are electronic, with no zero-point energy unless they say so. PET-MAD ran with D3 dispersion. The slab is Ru100, with its lowest 50 atoms held, in a cell of 1.69 nm² by 25 Å, with a dipole correction. Its k-mesh is 2×2 shifted for structures and 2×2 shifted for energies, which are extrapolated from a Gaussian smearing of 0.2 eV. Each energy had a search for lower electronic states. rev-vdW-DF2's also tested for a magnet, and the other methods have spin only where it found one. Each layer is the lowest that was found with every copy whole and touching the slab, and with no atom of the slab over about 1.8 Å from its site. It has to repeat with the cell, so an order that doesn't fit is missed. Copies may not come within bonding distance, of about 1.25 single bonds, except by metal, Si or B atoms, or as bare P. Nothing here tests a layer against breaking up, or against a compound of the film. The cell holds only a few copies, and some counts can't pack evenly in it. So where the binding jumps, and by how much, depends on the cell as well as on the ligand. ", "known_errors": ["Against 9 binding energies of H, O and small molecules on Ru, Rh and Ir, derived from measurements, the mean absolute error was 0.33 eV (29% of the mean size) in rev-vdW-DF2, 0.49 (43%) in r²SCAN+rVV10, 0.33 (29%) in optB88-vdW and 0.29 (25%) in RPBE. In rev-vdW-DF2, all of them were too strong. RPBE's error is mostly that of NH₃ and two alkanes, which it binds too weakly or not at all. In rev-vdW-DF2, 7 differences between them of over 0.2 eV (0.61 on average) were 25% off, and 100% had the right sign. So rev-vdW-DF2 missed our pass mark (0.2 eV and 25%, with differences under 50% off and 85% right in sign). Trends between faces are barely tested. No measured case had a halogen, a precursor or a large ligand, or was on Mo or a compound.", "Against the 7 densest layers seen in vacuum on Ru and Rh, the mean absolute error was 0.10 of a layer (17% of the mean size) in rev-vdW-DF2, 0.14 (23%) in r²SCAN+rVV10, 0.10 (17%) in optB88-vdW and 0.08 (14%) in RPBE. Ours end where one more molecule binds by under 30 kT, partly at assumed temperatures, and Cl's and Br's were 56% and 31% too dense in rev-vdW-DF2, though slow sticking may limit the measured ones. Against 2 measured falls of binding with coverage on Ru, the mean absolute error was 0.18 eV (41% of the mean size) in rev-vdW-DF2, 0.15 (34%) in r²SCAN+rVV10, 0.18 (40%) in optB88-vdW and 0.07 (16%) in RPBE. So rev-vdW-DF2 met our pass mark (20% in the layers, and 0.2 eV and 50% in the falls). No measured case was of a large ligand, or on Mo or a compound.", "For 42 random fragments and faces, a search twice as long from another seed differed by 0.010 eV a copy on average over 216 counts (4% of their mean change with coverage), and 0.24 at worst, where no atom of the slab had moved by over 0.8 Å. Where one had, it was 0.037 eV a copy on average over 69 counts (11% of their mean change with coverage), and 0.23 at worst.", "In 54 random cases with no spin in the narrower cells, VASP's r²SCAN+rVV10 gave the changes in a copy's mean energy with coverage within 0.011 eV of this program's on average (2.4% of their mean size), and 0.05 eV at worst."], "search": "At each count the learned potential PET-MAD began 48 to 96 relaxations, of ordered and random arrangements and of changes to the lowest. Another learned potential also ranked the lowest, with short anneals. DFT relaxed up to 5 of each count, and a lower one may exist.", "reaction": "7 CH4(g) → dmpd* + 8.5 H2(g)", "how_to_read": "A further copy's energy is the mean for those added since the row before. Structures have z from the clean slab's highest atom, and leave out H. Distances between copies leave out H.", "clean_face_in_rev-vdW-DF2": {"sides_Å": [[14.21, 0.0], [-6.46, 11.91]], "repeats_of_its_smallest_cell": 5, "work_function_eV": 4.87, "highest_atoms_Å": "Ru 11.88 3.36 -2.30; Ru 13.17 0.98 -2.30; Ru 8.00 10.51 -2.30; Ru 9.29 8.12 -2.30; Ru 10.59 5.74 -2.30; Ru -1.70 11.42 -1.58; Ru -0.40 9.03 -1.58; Ru 0.89 6.65 -1.58; Ru 2.18 4.27 -1.59; Ru 3.47 1.89 -1.58; Ru 10.59 1.12 -1.50; Ru 5.42 10.65 -1.49; Ru 6.71 8.26 -1.49; Ru 8.00 5.88 -1.50; Ru 9.29 3.50 -1.49; Ru -3.00 9.17 -0.91; Ru -1.71 6.79 -0.91; Ru -0.42 4.40 -0.91; Ru 0.88 2.02 -0.91; Ru -4.29 11.55 -0.91; Ru 7.97 1.24 -0.76; Ru 2.80 10.77 -0.77; Ru 4.09 8.39 -0.77; Ru 5.38 6.01 -0.77; Ru 6.68 3.62 -0.77; Ru 12.59 2.20 -0.15; Ru 7.42 11.73 -0.15; Ru 8.71 9.35 -0.15; Ru 10.01 6.97 -0.15; Ru 11.30 4.59 -0.15; Ru 0.31 10.96 0.00; Ru 1.61 8.58 0.00; Ru 2.90 6.20 0.00; Ru 4.19 3.81 0.00; Ru 5.48 1.43 0.00"}, "layers": [{"copies": 1, "per_nm²": 0.6, "each_further_copy_eV": {"rev-vdW-DF2": 3.18, "r²SCAN+rVV10": 3.54, "optB88-vdW": 3.24, "RPBE": 5.74, "range": "2.56 eV, 65% of their mean size (0.36 eV without RPBE)", "signs": "agree"}, "in_rev-vdW-DF2": {"copies_by_their_bonds": {"C to 1 Ru (×2); C to 2 Ru (×3)": 1}, "bonds_to_the_slab_Å": {"C–Ru": "2.16 to 2.52"}, "mean_bader_charge_e": -0.45, "work_function_eV": 4.4, "largest_move_of_a_slab_atom_Å": 0.07, "structure_Å": "C 7.73 10.05 1.75; C 9.03 9.48 2.04; C 10.12 10.38 2.59; C 9.13 8.04 1.92; C 10.29 7.17 2.03; C 10.06 5.76 1.75; C 11.63 7.59 2.58"}}, {"copies": 2, "per_nm²": 1.2, "each_further_copy_eV": {"rev-vdW-DF2": 3.51, "r²SCAN+rVV10": 3.92, "optB88-vdW": 3.55, "RPBE": 6.21, "range": "2.70 eV, 63% of their mean size (0.41 eV without RPBE)", "signs": "agree"}, "mean_of_all_copies_eV": {"rev-vdW-DF2": 3.35, "r²SCAN+rVV10": 3.73, "optB88-vdW": 3.4, "RPBE": 5.98}, "in_rev-vdW-DF2": {"copies_by_their_bonds": {"C to 1 Ru (×3); C to 2 Ru (×2)": 1, "C to 1 Ru (×2); C to 2 Ru (×3)": 1}, "bonds_to_the_slab_Å": {"C–Ru": "2.15 to 2.53"}, "to_the_nearest_other_copy_Å": "4.04", "mean_bader_charge_e": -0.5, "work_function_eV": 4.01, "largest_move_of_a_slab_atom_Å": 0.07, "structure_Å": "C -0.45 11.82 1.93; C 0.86 11.21 2.12; C 2.01 12.11 2.52; C 0.90 9.76 2.08; C 2.06 8.87 2.14; C 1.79 7.46 1.94; C 3.44 9.28 2.59; C 10.04 5.74 1.74; C 10.25 7.15 2.03; C 11.59 7.57 2.60; C 9.09 8.01 1.91; C 8.98 9.45 2.04; C 7.68 10.03 1.74; C 10.06 10.35 2.61"}}, {"copies": 3, "per_nm²": 1.8, "each_further_copy_eV": {"rev-vdW-DF2": 4.58, "r²SCAN+rVV10": 5.08, "optB88-vdW": 4.52, "RPBE": 7.78, "range": "3.26 eV, 59% of their mean size (0.56 eV without RPBE)", "signs": "agree"}, "mean_of_all_copies_eV": {"rev-vdW-DF2": 3.76, "r²SCAN+rVV10": 4.18, "optB88-vdW": 3.77, "RPBE": 6.58}, "in_rev-vdW-DF2": {"copies_by_their_bonds": {"C to 1 Ru (×4); C to 2 Ru; H to 1 Ru": 1, "C to 1 Ru (×4)": 1, "C to 1 Ru (×2); C to 2 Ru (×3)": 1}, "bonds_to_the_slab_Å": {"C–Ru": "2.12 to 2.54", "H–Ru": "2.01"}, "to_the_nearest_other_copy_Å": "3.19 to 3.62", "mean_bader_charge_e": -0.5, "work_function_eV": 3.78, "largest_move_of_a_slab_atom_Å": 0.12, "structure_Å": "C 9.68 10.85 1.30; C 8.68 11.82 1.82; C 9.23 13.13 2.33; C 7.35 11.46 2.17; C 6.75 10.23 1.82; C 7.56 9.02 1.67; C 5.28 10.04 2.09; C 9.57 6.56 1.95; C 10.75 5.74 2.03; C 11.97 6.41 2.63; C 10.62 4.32 1.86; C 11.62 3.28 2.04; C 11.28 1.94 1.67; C 12.78 3.47 3.00; C 3.41 4.63 1.94; C 4.73 4.05 2.13; C 5.86 4.97 2.54; C 4.82 2.60 2.08; C 5.99 1.73 2.14; C 5.74 0.31 1.94; C 7.36 2.16 2.59"}}, {"copies": 4, "per_nm²": 2.4, "each_further_copy_eV": {"rev-vdW-DF2": 5.65, "r²SCAN+rVV10": 6.22, "optB88-vdW": 5.4, "RPBE": 8.57, "range": "3.17 eV, 49% of their mean size (0.82 eV without RPBE)", "signs": "agree"}, "mean_of_all_copies_eV": {"rev-vdW-DF2": 4.23, "r²SCAN+rVV10": 4.69, "optB88-vdW": 4.18, "RPBE": 7.08}, "in_rev-vdW-DF2": {"copies_by_their_bonds": {"C to 1 Ru (×5)": 2, "C to 1 Ru (×4); C to 2 Ru": 1, "C to 1 Ru (×3)": 1}, "bonds_to_the_slab_Å": {"C–Ru": "2.12 to 2.51"}, "to_the_nearest_other_copy_Å": "3.10 to 3.28", "mean_bader_charge_e": -0.45, "work_function_eV": 3.68, "largest_move_of_a_slab_atom_Å": 0.14, "structure_Å": "C 1.64 6.14 1.94; C 3.02 5.95 2.29; C 3.76 6.91 3.19; C 3.51 4.61 2.06; C 4.85 4.11 2.09; C 4.97 2.67 1.91; C 6.07 4.92 2.39; C 9.60 6.39 1.93; C 10.74 5.51 2.04; C 11.98 6.08 2.68; C 10.56 4.10 1.80; C 11.53 3.04 2.07; C 11.23 1.74 1.57; C 12.50 3.16 3.23; C 10.11 11.57 1.29; C 8.89 12.24 1.74; C 9.08 13.68 2.10; C 7.65 11.63 2.09; C 7.26 10.26 1.93; C 8.17 9.14 1.95; C 5.81 9.94 2.19; C 1.35 9.40 2.03; C 1.13 10.83 2.12; C 2.33 11.68 2.46; C -0.17 11.41 2.29; C -1.33 10.71 2.89; C -1.83 9.54 2.48; C -1.91 11.41 4.10"}}, {"copies": 5, "per_nm²": 3.0, "each_further_copy_eV": {"rev-vdW-DF2": 8.08, "r²SCAN+rVV10": 8.68, "optB88-vdW": 8.34, "RPBE": 11.87, "range": "3.79 eV, 41% of their mean size (0.60 eV without RPBE)", "signs": "agree"}, "mean_of_all_copies_eV": {"rev-vdW-DF2": 5.0, "r²SCAN+rVV10": 5.49, "optB88-vdW": 5.01, "RPBE": 8.03}, "in_rev-vdW-DF2": {"copies_by_their_bonds": {"C to 1 Ru (×2); C to 2 Ru (×2); C to 3 Ru; H to 1 Ru (×2); H to 2 Ru": 1, "C to 1 Ru (×3); C to 2 Ru (×2)": 1, "C to 1 Ru (×3)": 1, "C to 1 Ru (×2); C to 2 Ru; H to 1 Ru": 1, "C to 1 Ru (×5)": 1}, "bonds_to_the_slab_Å": {"C–Ru": "2.12 to 2.53", "H–Ru": "1.89 to 1.98"}, "to_the_nearest_other_copy_Å": "3.01 to 3.32", "mean_bader_charge_e": -0.56, "work_function_eV": 3.61, "largest_move_of_a_slab_atom_Å": 0.25, "structure_Å": "C 6.14 7.75 0.59; C 6.37 6.48 1.27; C 6.02 6.52 2.74; C 7.32 5.56 0.65; C 7.72 4.23 1.09; C 9.07 3.78 0.65; C 7.23 3.60 2.36; C 5.76 15.23 1.89; C 5.72 13.79 2.07; C 4.49 13.18 2.68; C 6.96 13.06 1.97; C 7.16 11.63 2.06; C 8.51 11.18 1.83; C 6.16 10.63 2.58; C -5.39 7.62 4.33; C -4.63 6.92 3.46; C -4.20 5.52 3.83; C -4.22 7.60 2.21; C -2.88 7.78 1.74; C -2.52 9.14 1.26; C -1.74 6.94 2.27; C 2.04 11.32 1.43; C 1.12 10.44 2.10; C 0.40 10.98 3.31; C 1.35 8.96 2.14; C 2.28 8.46 3.19; C 3.37 9.12 3.62; C 1.81 7.22 3.92; C 4.29 0.40 1.61; C 4.13 1.73 2.10; C 4.66 2.05 3.49; C 2.97 2.48 1.65; C 2.63 3.83 1.92; C 3.63 4.84 2.03; C 1.19 4.22 1.95"}}], "denser_layers": "The search stopped once further copies bound over 3.5 eV more weakly than a lone one on PET-MAD. Beyond 4 in the cell further copies bind over 3.5 eV more weakly than a lone one in rev-vdW-DF2, so those rows are forced packings. A real layer may saturate well before that.", "whether_the_methods_agree_on_further_copies": {"margin_eV": 0.05, "on_each_member's_sign": {"agree": 5, "disagree": 0}, "on_each_pair's_order": {"agree": 10, "disagree": 0}}, "run_times": ["a search for a fragment's layers with the learned potential PET-MAD (190 atoms): 2,740 s on 16 vCPUs (AMD EPYC).", "anneals by molecular dynamics, and relaxations with a learned potential, and not DFT, 5 runs (118 to 190 atoms): 106 to 133 s each on one shared H100.", "relaxations with a learned potential, and not DFT, 5 runs (118 to 190 atoms): 2 to 4 s each on one shared H100.", "rev-vdW-DF2 relaxation of a slab in our DFT code, 22 runs (100 to 190 atoms): 60 to 1,398 s each on 16 vCPUs (AMD EPYC).", "rev-vdW-DF2 single point on a slab in our DFT code, with a search for lower electronic states, 7 runs (100 to 190 atoms): 44 to 1,163 s each on 16 vCPUs (AMD EPYC).", "r²SCAN+rVV10 single point on a slab in our DFT code, with a search for lower electronic states, 6 runs (100 to 190 atoms): 226 to 485 s each on 16 vCPUs (AMD EPYC).", "optB88-vdW single point on a slab in our DFT code, with a search for lower electronic states, 6 runs (100 to 190 atoms): 54 to 131 s each on 16 vCPUs (AMD EPYC).", "RPBE single point on a slab in our DFT code, with a search for lower electronic states, 6 runs (100 to 190 atoms): 59 to 90 s each on 16 vCPUs (AMD EPYC, Intel Xeon)."]}